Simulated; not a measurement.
{"formula": "CaMgGe", "space_group": "P-62m", "property": "Seebeck coefficient against doping and temperature", "of": {"carriers": "electrons"}, "method": {"name": "Boltzmann equation at a constant relaxation time, on HSE06's bands with spin–orbit coupling, as our own script fitted them to its levels and r²SCAN's", "program": "The DFT code and BoltzTraP2 26.3.1", "known_error": "In our tests on five undoped semimetals at 300 K, it had the wrong sign in two, and missed the measured coefficients by 8 to 79 μV/K, while it gave another, Fe₂VAl, a false gap of about 1 eV. In later tests with the DFT code on ScAs and WSi₂, whose bands overlap by over 1 eV, it had the right signs, and missed their small coefficients by up to 7 μV/K. In our tests on 16 doped crystals with gaps under 1 eV in r²SCAN, it missed 66 measured coefficients by 20 μV/K in the median, and nine in ten by under 70."}, "notes": ["BoltzTraP2 interpolated the bands from 99 k-points that symmetry leaves distinct, and misses further points near the edges by about 1 meV.", "The undoped values hang on the gap, and the coefficient above all on the assumption that electrons and holes have the same relaxation time. At 300 K they hold only for a perfect crystal, since a real one's defects can outnumber so few carriers.", "Each mass is that of one parabolic band with as many electrons and the same conductivity or Seebeck coefficient. Those are of the electrons alone, and count the undoped crystal's own among them.", "The values without an axis are for grains of all orientations side by side.", "While one sign of carrier conducts, the coefficient depends on how the relaxation time changes with energy, and not on its length. The second set of values has scattering in proportion to the density of states, which in doped crystals missed measurements by more, nearly always falling short, and sometimes had the wrong sign.", "Doping only moves the Fermi level in the static crystal's bands, which is crude at 10²¹ per cm³. Phonon drag and polarons are left out, and whether the crystal can be so doped or so heated isn't calculated."], "caution": "Some of these results are doubtful; see the notes after them.", "values": {"net_doping_per_cm3": [1e+18, 1e+19, 1e+20, 1e+21], "seebeck_coefficient_microvolt_per_K": {"300 K": [-230, -103, -62, null], "600 K": [-237, -206, -141, null], "900 K": [-140, -258, -210, -115]}, "seebeck_coefficient_with_scattering_by_density_of_states_microvolt_per_K": {"300 K": [-150, -32, 3, null], "600 K": [-205, -90, -8, null], "900 K": [-151, -134, -35, 13]}, "seebeck_coefficient_by_axis_microvolt_per_K": {"a": {"300 K": [-209, -78, -67, null], "600 K": [-199, -180, -177, null], "900 K": [-88, -246, -249, -128]}, "c": {"300 K": [-249, -117, -60, null], "600 K": [-261, -219, -126, null], "900 K": [-172, -265, -190, -105]}}, "conductivity_over_relaxation_time_1e18_per_ohm_m_s": {"300 K": [0.21, 1.6, 12, null], "600 K": [0.26, 1.5, 11, null], "900 K": [0.88, 1.5, 9.8, 67]}, "conductivity_over_relaxation_time_by_axis_1e18_per_ohm_m_s": {"a": {"300 K": [0.15, 0.91, 4.3, null], "600 K": [0.15, 0.74, 4.8, null], "900 K": [0.49, 0.77, 4.9, 46]}, "c": {"300 K": [0.33, 3.1, 27, null], "600 K": [0.48, 2.9, 24, null], "900 K": [1.7, 3.0, 20, 110]}}, "undoped_seebeck_coefficient_microvolt_per_K": {"300 K": -179, "600 K": -114, "900 K": -111}, "undoped_seebeck_coefficient_with_scattering_by_density_of_states_microvolt_per_K": {"300 K": -384, "600 K": -211, "900 K": -149}, "undoped_seebeck_coefficient_by_axis_microvolt_per_K": {"a": {"300 K": -242, "600 K": -72, "900 K": -54}, "c": {"300 K": -129, "600 K": -141, "900 K": -146}}, "undoped_conductivity_over_relaxation_time_1e18_per_ohm_m_s": {"300 K": 0.0058, "600 K": 0.18, "900 K": 0.85}, "undoped_conductivity_over_relaxation_time_by_axis_1e18_per_ohm_m_s": {"a": {"300 K": 0.0039, "600 K": 0.11, "900 K": 0.48}, "c": {"300 K": 0.0096, "600 K": 0.34, "900 K": 1.6}}, "undoped_carriers_of_each_sign_per_cm3": {"300 K": 1.8e+16, "600 K": 7.7e+17, "900 K": 4.6e+18}, "fermi_level_above_the_conduction_band_bottom_eV": {"300 K": [0.01, 0.11, 0.32, null], "600 K": [-0.05, 0.07, 0.28, null], "900 K": [-0.06, 0.01, 0.22, 0.48]}, "conductivity_mass_in_electron_masses": {"300 K": [0.13, 0.17, 0.24, null], "600 K": [0.17, 0.19, 0.25, null], "900 K": [0.23, 0.24, 0.29, 0.42]}, "seebeck_mass_in_electron_masses": {"300 K": [0.12, 0.17, 0.45, null], "600 K": [0.19, 0.24, 0.6, null], "900 K": [0.39, 0.43, 0.76, 1.4]}, "highest_power_factor_over_relaxation_time_1e10_W_per_m_K2_s": {"300 K": 29, "600 K": 65, "900 K": 92}, "doping_at_that_power_factor_per_cm3": {"300 K": 7e+20, "600 K": 7e+20, "900 K": 7e+20}, "seebeck_coefficient_at_that_power_factor_microvolt_per_K": {"300 K": -70, "600 K": -107, "900 K": -132}, "with_a_coefficient_of_at_least_100_microvolt_per_K": {"highest_power_factor_over_relaxation_time_1e10_W_per_m_K2_s": {"300 K": 1.8}, "doping_at_that_power_factor_per_cm3": {"300 K": 1e+19}, "seebeck_coefficient_at_that_power_factor_microvolt_per_K": {"300 K": -100}}, "gap_of_these_bands_eV": 0.24}, "structure": {"cell": {"a": 7.312, "c": 4.473}, "sites": [["Ca", "3f", 0.4225, 0, 0], ["Mg", "3g", 0.7481, 0, 0.5], ["Ge", "1a", 0, 0, 0], ["Ge", "2d", "1/3", "2/3", 0.5]], "relaxed_in": "r²SCAN", "starting_structure": "a calculated one from the Open Quantum Materials Database"}, "ground_state": {"method": "r²SCAN", "program": "dft", "energy_above_hull_meV_per_atom": 13, "magnetic_order": "none"}, "notes_on_the_results": {"notes": ["The bands are r²SCAN's, corrected by a fit to HSE06's own levels at 39 k-points. Near the edges the fit misses a point that is left out of it by about 5 meV, on average.", "The bands have a gap of 0.24 eV, against a gap of 0.06 eV in r²SCAN with spin–orbit coupling. HSE06 was made self-consistent on a thin k-mesh, which can widen a narrow gap by about 0.05 eV.", "Within 0.3 eV of their bottom, the conduction bands have minima at Γ (one valley).", "The undoped crystal's own electrons and holes change the coefficient by 10 μV/K or more up to 10¹⁸ per cm³ at 600 K and up to 10¹⁹ at 900 K, and the second set's often at heavier doping and lower temperature too. Those values hang on the gap, and on giving electrons and holes the same relaxation time.", "A null Seebeck coefficient at one doping is where the Fermi level would lie over 0.5 eV beyond the gap, which wasn't calculated.", "The highest power factor is sought among the dopings of 10¹⁷ to 10²¹ per cm³ that give the coefficient the carriers' own sign, and leave the Fermi level within 0.5 eV of the gap. At 300 K its coefficient is under 100 μV/K in size, so the carriers' own conduction of heat would leave a poor thermoelectric.", "The remaining notes are on the crystal's structure and ground state.", "The crystal lies 13 meV per atom above another structure of this formula, one from the Materials Project in space group Pnma.", "In r²SCAN, a gap as narrow as this crystal's is often half the real one, or less."]}, "run_times": {"this_property": ["r²SCAN+SOC single point with band energies, 6 runs (9 atoms, 324 k-points): from 7 s (bands at 3 k-points) to 33 s (bands at 30 k-points) on 16 vCPUs, summing to 1.9 min.", "Gaussian-process model of a hybrid's correction to the bands, 3 runs: 1 s each on 4 vCPUs (Intel Xeon), summing to 3 s.", "HSE06+SOC single point with band energies, 2 runs (9 atoms, 36 k-points, light settings): 2.2 min (bands at 18 k-points) and 5.8 min (bands at 12 k-points) on 16 vCPUs.", "BoltzTraP2, band interpolation and Boltzmann transport (9 atoms, 16 bands, 99 irreducible k-points): 13 s on 4 vCPUs (Intel Xeon).", "BoltzTraP2, band interpolation and search for valleys (9 atoms, 16 bands, 99 irreducible k-points): 14 s on 4 vCPUs (Intel Xeon).", "Together these used 2.7 vCPU-hours."]}}